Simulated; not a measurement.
{"formula": "Ga4V2O9", "space_group": "P-3c1", "property": "thermal expansion", "method": {"name": "the quasi-harmonic approximation to first order (Grüneisen's relation), by finite displacements in r²SCAN+U", "program": "The DFT code for the forces and stresses, with our own scripts for the phonons and their sums", "known_error": "In our test of r²SCAN on 31 insulators without moments, mostly simple and all bonded in three dimensions, the mean coefficient near 300 K was typically 9% from the measured one, and nine in ten were within 20%, while the seven whose axes were compared, all uniaxial, were typically 1 × 10⁻⁶/K off along an axis and 4 at worst, which a crystal that expands more may exceed."}, "notes": ["The phonons are frozen waves at 2 special wavevectors, in supercells of up to 120 atoms, with the crystal pulled and pushed by up to 0.8%.", "The modes and the stiffness are kept as at 0 K, so above 300 K a real crystal's coefficient usually rises further than these do.", "The full quasi-harmonic approximation, which lets the crystal soften as it swells and here, as a simplification, takes each frequency as a straight line in the strain, tends to overshoot in insulators.", "The listed modes are at the volume of 0 K, and their Grüneisen parameters are for pressure from all sides. A single mode's is less sure than a group's, above all at a low frequency.", "Left out are defects, melting and other changes of phase, and any anharmonicity beyond the modes' shift with strain.", "The spins are held in their order of 0 K at every temperature, so the change of volume as that order is lost, as in Invar, is left out too, as is their heat capacity.", "Heat's excitation of an ion's low-lying d or f levels isn't calculated, so where such levels are unequally filled the axes can be far off.", "A mean coefficient is over the directions, and at one temperature unless a range is named. The bulk moduli are Reuss's bound. Those at 0 and 300 K are the static lattice's at those temperatures' volumes, so they have only the softening that comes from swelling. The modes are grouped by frequency, and their Grüneisen parameters are weighted by heat capacity. Those, the thermal pressures and any compliances are at the volume of 0 K with zero-point motion, and the mean coefficient is the thermal pressure over three times the modulus there.", "Wavevectors q are in the reciprocal axes of the conventional cell.", "The remaining notes are on the crystal's structure and ground state.", "In our tests on oxides, the gap in r²SCAN with a U missed measured ones by 0.5 eV on average, and was about as often too wide as too narrow.", "r²SCAN+U can choose the wrong magnetic order, or give one to a crystal that really has none."], "structure": {"cell": {"a": 5.019, "c": 13.554}, "sites": [["Ga", "4d", "1/3", "2/3", 0.0218], ["Ga", "4d", "1/3", "2/3", 0.3132], ["V", "4c", 0, 0, 0.146], ["O", "6f", 0.3072, 0, 0.25], ["O", "12g", 0.0292, 0.3674, 0.9174]], "relaxed_in": "r²SCAN+U (U = 1 eV on V)", "starting_structure": "a calculated one from the Alexandria database"}, "values": {"mean_linear_expansion_at_300_K_1e-6_per_K": 6.6, "expansion_by_axis_at_300_K_1e-6_per_K": {"a": 9.0, "b": 9.0, "c": 1.8}, "thermal_pressure_by_axis_at_300_K_MPa_per_K": {"a": 5.3, "b": 5.3, "c": 3.2}, "compliances_at_0_K_per_TPa": {"S11 + S12": 2.25, "S13": -0.93, "S33": 3.66}, "mean_linear_expansion_by_temperature_1e-6_per_K": {"100 K": 2.0, "200 K": 5.0, "300 K": 6.6, "400 K": 7.5, "500 K": 7.9, "700 K": 8.4, "1000 K": 8.6, "1300 K": 8.8}, "mean_linear_expansion_from_300_to_1000_K_1e-6_per_K": 8.1, "fully_quasi_harmonic_expansion_at_300_K_1e-6_per_K": 6.8, "mean_gruneisen_parameter_at_300_K": 1.41, "mean_frequency_by_third_of_the_modes_cm-1": {"lowest": 185, "middle": 354, "highest": 576}, "gruneisen_parameter_by_third_of_the_modes": {"lowest": 1.3, "middle": 1.4, "highest": 1.6}, "part_of_mean_expansion_by_third_of_the_modes_1e-6_per_K": {"lowest": 2.5, "middle": 2.3, "highest": 1.9}, "thermal_pressure_at_300_K_MPa_per_K": 4.5, "zero_point_swelling_percent_of_volume": 0.74, "volume_at_300_K_Å3_per_atom": 9.96, "density_at_300_K_g_per_cm3": 5.83, "static_bulk_modulus_GPa": 231, "bulk_modulus_at_0_K_GPa": 224, "bulk_modulus_at_300_K_GPa": 222, "heat_capacity_at_constant_pressure_at_300_K_J_per_K_mol_atoms": 19.0, "specific_heat_at_300_K_J_per_g_K": 0.545, "calculated_wavevectors": [{"at": "q = (1/4, 0, 0)", "percent_of_zone": 50.0, "modes_as_cm-1_and_gruneisen_parameter": [[64, 1.3], [65, 1.1], [94, 1.6], [106, 0.6], [114, 1.2], [122, 0.6], [133, 1.8], [141, 1.3], [147, 2.0], [154, 1.6], [156, 2.0], [158, 1.7], [177, 1.48], [181, 1.71], [181, 1.25], [187, 1.33], [201, 1.56], [201, 1.51], [204, 1.68], [208, 1.37], [209, 1.86], [225, 1.52], [230, 1.58], [233, 1.66], [243, 1.67], [247, 1.75], [254, 1.63], [264, 1.23], [279, 1.01], [281, 1.15], [286, 1.39], [289, 1.3], [293, 1.19], [294, 1.08], [297, 1.54], [300, 1.22], [311, 1.31], [314, 1.33], [320, 1.36], [325, 1.45], [329, 1.23], [330, 1.07], [339, 1.42], [341, 1.2], [347, 1.57], [352, 1.31], [363, 1.37], [365, 1.19], [368, 1.26], [375, 1.32], [375, 1.37], [379, 1.54], [400, 1.25], [400, 1.5], [402, 1.58], [406, 1.59], [406, 1.67], [426, 1.18], [433, 1.28], [456, 2.03], [456, 1.68], [466, 1.71], [476, 1.57], [478, 2.14], [490, 1.72], [494, 1.94], [501, 1.73], [504, 2.01], [518, 1.47], [527, 1.48], [528, 1.43], [545, 1.69], [555, 1.79], [558, 1.68], [568, 1.55], [573, 1.64], [578, 1.52], [586, 1.66], [604, 1.42], [627, 1.49], [627, 1.62], [639, 1.47], [644, 1.62], [652, 1.51], [670, 1.53], [675, 1.49], [688, 1.42], [692, 1.41], [697, 1.42], [704, 1.38]]}, {"at": "q = (1/4, 1/4, 0)", "percent_of_zone": 50.0, "modes_as_cm-1_and_gruneisen_parameter": [[92, -4.1], [95, 2.3], [115, 0.3], [116, 1.4], [126, 1.7], [127, 1.0], [138, 0.6], [140, 1.4], [147, 1.6], [156, 1.4], [157, 1.2], [170, 1.24], [172, 1.18], [173, 1.18], [184, 0.95], [188, 1.11], [188, 0.93], [202, 1.66], [204, 1.27], [214, 1.48], [215, 1.48], [222, 1.49], [227, 1.08], [228, 1.28], [252, 1.69], [263, 1.47], [264, 1.35], [278, 1.5], [279, 1.56], [284, 1.16], [287, 1.36], [289, 1.22], [302, 1.26], [306, 1.09], [308, 1.44], [310, 1.3], [314, 1.54], [317, 1.1], [323, 1.23], [324, 1.72], [329, 1.39], [333, 1.51], [343, 1.57], [343, 1.32], [347, 1.4], [348, 1.6], [355, 1.58], [356, 1.02], [364, 1.19], [374, 1.8], [374, 1.47], [384, 1.5], [393, 1.74], [403, 1.31], [410, 1.54], [412, 1.46], [415, 1.77], [427, 1.58], [428, 1.42], [435, 1.67], [446, 1.84], [461, 1.9], [463, 1.97], [471, 1.74], [483, 1.41], [488, 2.09], [497, 1.57], [505, 2.05], [512, 1.92], [523, 1.67], [531, 1.71], [534, 1.81], [538, 1.68], [558, 1.52], [559, 1.67], [569, 1.59], [570, 1.56], [576, 1.55], [628, 1.52], [633, 1.47], [644, 1.52], [646, 1.55], [657, 1.5], [667, 1.52], [669, 1.4], [675, 1.38], [675, 1.48], [686, 1.42], [690, 1.37], [692, 1.41]]}]}, "ground_state": {"method": "r²SCAN+U", "program": "dft", "energy_above_hull_meV_per_atom": 41, "magnetic_order": "antiferromagnetic"}, "notes_on_the_results": {"notes": ["As a check, a set that samples the zone more coarsely (one special wavevector, in a supercell of 60 atoms) gives a mean coefficient of 6.7 × 10⁻⁶/K and a mean Grüneisen parameter of 1.42, both at 300 K. Along an axis the two sets' coefficients differ by up to 1.6 × 10⁻⁶/K. Both sets were chosen by the learned potential PET-OMat, which gives 8.0 × 10⁻⁶/K for the mean coefficient at 300 K, on a structure that the potential relaxed and DFT didn't.", "In the coarser set of wavevectors, the Grüneisen parameters of the groups of modes differ by up to 0.02, and their mean frequencies by up to 3%.", "Modes with a negative Grüneisen parameter cancel 2% of what the rest adds to the mean coefficient. In the coarser set that share is 0%.", "In DFT the crystal has no imaginary mode at the wavevectors that were calculated for these numbers, near the volume that zero-point motion gives it. It is stable throughout the zone in the learned potential PET-OMat, on a structure that the potential relaxed and DFT didn't.", "A separate calculation of its harmonic spectrum, by frozen waves, found no imaginary mode at its own wavevectors."]}, "run_times": {"this_property": ["The learned potential PET-OMat, relaxation, and quasi-harmonic phonons in supercells (30-atom unit cell): 8.5 min on 4 vCPUs (AMD EPYC).", "r²SCAN+U single point, 334 runs (spin-polarised): from 36 s (60 atoms, 36 k-points) to 29 min (120 atoms, 24 k-points) on 16 vCPUs, summing to 27 h.", "Together these used 428 vCPU-hours."]}}